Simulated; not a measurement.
{"formula": "VNi4P16", "space_group": "C2/c", "property": "surface energy and work function", "of": {"face": "(0 0 1)", "termination": "half a plane of V, with P at 0.34 Å beneath it as cut"}, "method": {"name": "r²SCAN on a slab", "program": "dft", "known_error": "In our r²SCAN tests, work functions were 0.2 eV too low on average and up to 0.7 (37 faces of 16 crystals), and five elements' mean surface energies within 21% of measurement; compounds' are untested."}, "notes": ["The slab has no spin, so any moment that Ni would take up at the face is left out.", "The surface stress is rough: in our test on one face of a metal, it went from 0.8 to 1.9 N/m with the mesh and the thickness.", "The cut leaves half of one plane on each side, and a face that ends in a whole plane can have very different values.", "The cut breaks 7.3 Ni–P (2.27 to 2.29 Å) and 7.3 V–P (2.41 to 2.50 Å) bonds per nm², for the two new faces together.", "The slab is bare and stoichiometric. A learned potential (PET-OMat) chose its cut and starting positions, from which r²SCAN relaxed it. A reconstruction may have been missed, and no other thickness was tried."], "values": {"surface_energy_J_per_m2": 1.08, "work_function_eV": 4.45, "tensile_surface_stress_averaged_over_directions_N_per_m": 0.6, "outer_atoms_move_out_from_slab_middle_A": {"V": -0.32}}, "structure": {"cell": {"a": 19.513, "b": 5.65, "c": 11.069, "beta": 100.97}, "sites": [["V", "4e", 0, 0.1068, 0.25], ["Ni", "8f", 0.1063, 0.4051, 0.5744], ["Ni", "8f", 0.2496, 0.0566, 0.1289], ["P", "8f", 0.0038, 0.2337, 0.6078], ["P", "8f", 0.0603, 0.4458, 0.3668], ["P", "8f", 0.061, 0.2179, 0.0824], ["P", "8f", 0.1189, 0, 0.8373], ["P", "8f", 0.1405, 0.3705, 0.7812], ["P", "8f", 0.1412, 0.0371, 0.542], ["P", "8f", 0.2126, 0.4361, 0.0538], ["P", "8f", 0.2208, 0.1642, 0.3123]], "relaxed_in": "r²SCAN", "starting_structure": "a calculated one from the Materials Project", "slab": {"atoms": 84, "thickness_A": 10.9, "surface_cell": {"a": 5.65, "b": 19.51, "gamma": 90.0}}}, "ground_state": {"method": "r²SCAN", "program": "dft", "energy_above_hull_meV_per_atom": 12, "magnetic_order": "none"}, "notes_on_the_results": {"notes": ["Another cut of this face gives 1.11 J/m², as the mean of its two sides."]}, "run_times": {"this_property": ["The learned potential PET-OMat, first guess at the structure, which DFT may not use (42 atoms): 12 s on 4 vCPUs (AMD EPYC).", "The learned potential PET-OMat, screening and relaxations of candidate slabs, 4 runs: from 75 s (at most 112 atoms, 1 face) to 6.7 min (at most 200 atoms, 6 faces) on 16 vCPUs (AMD EPYC), summing to 12 min.", "r²SCAN relaxation in a fixed cell, 4 runs (cell with vacuum): from 79 s (84 atoms, 14 k-points, 5 steps) to 4.2 min (84 atoms, 28 k-points, 6 steps) on 16 vCPUs, summing to 9.8 min.", "r²SCAN single point, 8 runs: from 53 s (42 atoms, 350 k-points) to 3.6 min (84 atoms, 30 k-points, cell with vacuum) on 16 vCPUs, summing to 17 min.", "Together these used 10 vCPU-hours.", "These runs were for 4 cuts of its faces together."]}}